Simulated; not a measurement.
{"formula": "Cu2ZnSiSe4", "space_group": "Pmn2_1", "property": "point defect", "of": {"defect": "Al on Zn's site"}, "method": {"name": "r²SCAN supercell at one k-point, searched from several starting structures in PBEsol, corrected for its size, and set against HSE06's band edges, with the energies of the states that are stable or nearly so from a larger supercell of 160 atoms", "program": "VASP 6.6.1, with our DFT code for the band edges and the permittivity, and pydefect 0.10.1 for the correction", "known_error": "Twenty donors' levels were 0.15 eV from measured ones on average, but the seven deeper than 0.1 eV were 0.4 off and the worst 1.4; formation energies were 0.5 eV off for Schottky and Frenkel pairs, nearly all in halides, and a like calculation of neutral oxygen vacancies was 0.8 eV off; those tests had no larger supercell."}, "notes": ["Charges from +1 to −1 were calculated, in a supercell of 64 atoms whose images lie 12.1 Å apart. There, at one mean-value k-point, away from Γ, VASP relaxed eleven defect structures with PBEsol, and then, with r²SCAN, the best at each charge that the defect held. A relaxation stops, often at its first step in the second functional, once it is predicted to gain under 4 meV more in the first or 8 meV in the second, and that gain is counted. One that runs out of steps may have up to 50 meV left. The size correction (after Kumagai and Oba) uses a static permittivity of 9.5 to 10.4 by axis.", "Only the nearest neighbours are listed, so longer bonds may be left out.", "The remaining notes are on the crystal's structure and ground state.", "r²SCAN puts Cu's and Ag's filled d levels too high, so such a compound's gap is typically 0.6 to 1.1 eV too narrow, and can close."], "caution": "Some of these results are doubtful; see the notes after them.", "structure": {"cell": {"a": 7.738, "b": 6.772, "c": 6.452}, "sites": [["Cu", "4b", 0.2478, 0.1732, 0], ["Zn", "2a", 0, 0.3484, 0.4898], ["Si", "2a", 0, 0.6687, 0.9899], ["Se", "2a", 0, 0.3493, 0.8726], ["Se", "2a", 0, 0.6813, 0.3471], ["Se", "4b", 0.2399, 0.8369, 0.8703]], "relaxed_in": "r²SCAN", "starting_structure": "a calculated one from the Materials Project"}, "values": {"host_band_gap_eV": 1.68, "stable_charges": [1, 0], "transition_levels": [{"charges": "+1/0", "above_valence_band_eV": 1.66, "below_conduction_band_eV": 0.02, "kind": "shallow donor"}], "formation_energy_with_fermi_level_at_valence_band_top_eV": {"+1": 0.04, "0": 1.69, "-1": 3.79}, "formation_energy_with_fermi_level_in_mid_gap_eV": 0.88, "growth_for_these_energies": {"favours_the_defect": "most", "chemical_potentials_from_elements_at_0_K_eV": {"Al": -1.75, "Zn": -1.08}, "in_equilibrium_with": ["solid Cu₄Si from our own calculations", "solid Cu₃SiSe₄ from OQMD", "solid SiSe₂ (structure by analogy)", "solid CuZn₂AlSe₄ from Alexandria"]}}, "ground_state": {"method": "r²SCAN", "program": "our DFT code", "energy_above_hull_meV_per_atom": 4, "magnetic_order": "none"}, "notes_on_the_results": {"notes": ["Aligned by the mean electrostatic potential, HSE06's valence-band top lies 0.59 eV below r²SCAN's, and its conduction-band bottom 0.16 eV above r²SCAN's, whose gap is 0.92 eV with the supercell's settings. Unless it is said below, a deep level stays put while those edges move, so its depth changes by that edge's shift.", "With r²SCAN, VASP also relaxed the states that are stable or nearly so in a larger supercell, of 160 atoms whose images lie 15.5 Å apart, and corrected them likewise. That changed their energies by 0.00 eV at +1 and +0.14 eV at 0. The results include those changes, while the structures and any other state's energy are the first cell's. Counting from the valence-band top, the first cell alone gave (+1/0) shallow, about 0.021 eV from the conduction-band bottom by a hydrogen-like model.", "The level (+1/0) is shallow: no deeper state of its electron was found by a search that began in PBEsol, and a hydrogen-like model with a calculated band mass of 0.16 free-electron masses binds it by roughly 0.021 eV. No negative state was found to be stable in the gap (though the crossing (+1/−1) lies only 0.20 eV inside the conduction band).", "At a charge of +1, it has 4 Se at 2.39 to 2.45 Å, where Zn had 4 Se at 2.44 to 2.49 Å.", "At a charge of −1 it or the atoms near it can rearrange, but the best such structure that was found misses being stable by 0.42 eV where it comes nearest: it has 3 Se at 2.51 to 2.64 Å and 2 Cu at 2.67 to 2.70 Å, where Zn had 4 Se at 2.44 to 2.49 Å (of which 1 Se is now 4.03 Å away), and lies 1.8 Å off the site.", "These energies put the crystal 4 meV per atom above its competing phases of other formulas, which is within the functional's error, so it is taken as level with them, which narrows the chemical potentials' range or fixes them.", "At a charge of −1 the extra electrons spread widely from each of the search's usual starting structures that settled in PBEsol, whose conduction band lies too low. So four distorted starting structures were relaxed again at a k-point where that band lies 0.60 eV higher. The lowest structure that kept those electrons localised was relaxed in r²SCAN at the usual k-point, and kept them there too.", "Another form of this crystal is 4 meV per atom lower, so this one may be unstable to a distortion that this supercell can't hold."]}, "run_times": {"this_property": ["Our DFT code, r²SCAN single point (16 atoms, 36 k-points): 20 s on 4 vCPUs (AMD EPYC).", "Our DFT code, HSE06 single point with band energies (16 atoms, 54 k-points, bands at 3 k-points): 4.3 min on 16 vCPUs (AMD EPYC).", "Our DFT code, r²SCAN single point with band energies (16 atoms, 54 k-points, bands at 4 k-points): 31 s on 4 vCPUs (Intel Xeon).", "Our DFT code, r²SCAN DFPT Γ-point phonons, permittivity and Born charges with their ground state (16 atoms, 72 k-points, further k-points of its own for the field's response): 24 min on 4 vCPUs (Intel Xeon Platinum 8259CL).", "pydefect, finite-size charge corrections, 12 runs: 2 to 3 s each on 4 vCPUs, summing to 26 s.", "Its runs, timed or not, include those on the perfect crystal, and any on an element, but not those behind its hull of competing phases."]}}